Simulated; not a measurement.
{"formula": "Na3Sn2ClF6", "space_group": "R-3c", "property": "relaxed structure and ground state", "method": {"name": "AM05", "program": "VASP 6.6.1", "in_general": "The crystal is relaxed with density functional theory in VASP, a plane-wave PAW code, using AM05, a GGA functional, with spin. DFT starts from a learned potential's guess (PET-MAD or PET-OMat) where that lies near the starting structure, and from the starting structure too where the guess goes far. A few collinear magnetic orders are tried wherever a moment survives, and the relaxation keeps the starting symmetry unless such an order lowers it. All this is at 0 K, for perfectly ordered crystals, without zero-point energy, spin–orbit coupling, a Hubbard U or long-range dispersion forces. VASP gives the energies, forces and stresses, and our own optimiser moves the atoms and the cell, with the stress corrected for the finite cutoff."}, "values": {"volume_Å3_per_atom": 17.98, "density_g_per_cm3": 3.51, "band_gap_eV": 3.37, "least_direct_gap_eV": 3.57, "magnetic_order": "none"}, "structure": {"cell": {"a": 5.818, "c": 44.154}, "sites": [["Na", "6b", 0, 0, 0], ["Na", "12c", 0, 0, 0.1852], ["Sn", "12c", 0, 0, 0.1093], ["Cl", "6a", 0, 0, 0.25], ["F", "36f", 0.0444, 0.418, 0.3069]], "relaxed_in": "AM05", "starting_structure": "a calculated one from the Materials Cloud three-dimensional crystals database, as copied in the data set Massive Atomic Diversity", "before_relaxation": {"space_group": "R-3c", "cell": {"a": 5.726, "c": 43.025}, "sites": [["Na", "6b", 0, 0, 0], ["Na", "12c", 0, 0, 0.1845], ["Sn", "12c", 0, 0, 0.1072], ["Cl", "6a", 0, 0, 0.25], ["F", "36f", 0.0418, 0.4178, 0.3062]]}}, "notes_on_the_results": {"notes": ["Relaxed Na₃Sn₂ClF₆: space group R-3c, 24 atoms in the primitive cell, 17.98 Å³ per atom, 3.51 g/cm³", "Neighbours: Na1 has 6 F at 2.31 Å [NaF₆ octahedron, angles 83 to 97°]. Na2 has 6 F (3 at 2.34 and 3 at 2.53 Å) and 1 Cl at 2.86 Å. Sn has 3 F at 2.09 Å [SnF₃ trigonal pyramid]. Cl has 2 Na at 2.86 Å (180° apart). F has 1 Sn at 2.09 Å and 3 Na (1 at 2.31, 1 at 2.34 and 1 at 2.53 Å). The shortest Na–Sn distance is 3.35 Å and Na–Na 3.46 Å.", "Elemental Cl couldn't be calculated in AM05, so there is no formation energy.", "Elemental F couldn't be calculated in AM05, so there is no formation energy.", "Magnetism: no moments survive from a start with parallel spins.", "Band gap (AM05): 3.37 eV, indirect, from the zone-boundary point k = (0, 0.5, 1) to a point near k = (0.33, 0.33, 0.39). The least direct gap is 3.57 eV, at a point near k = (0.24, 0.38, 1). Here k is in the reciprocal axes of the conventional cell."]}, "run_times": {"this_calculation": ["The learned potential PET-MAD, first guess at the structure, which DFT may not use (24 atoms): 10 s on 4 vCPUs (Intel Xeon).", "VASP, AM05 single point, 2 runs (24 atoms): 59 s (16 k-points, spin-polarised, light settings) and 70 s (50 k-points) on 32 vCPUs.", "The learned potential PET-OMat, finite-difference Hessian to precondition DFT's relaxation (24 atoms): 9 s on 4 vCPUs (Intel Xeon).", "VASP, AM05 relaxation (24 atoms, 16 k-points, 4 steps): 2.9 min on 32 vCPUs (AMD EPYC).", "VASP, AM05 single point with band energies (24 atoms, 25 k-points, bands at 103 k-points): 10 min on 32 vCPUs (AMD EPYC).", "Together these used 8.1 vCPU-hours."]}}